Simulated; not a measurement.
{"formula": "Nb5Ru6In", "space_group": "P2/m", "property": "electric field gradients and quadrupole couplings", "method": {"name": "r²SCAN", "program": "dft", "known_error": "In our tests on 74 crystals, 83 quadrupole couplings of various elements lay typically 10% from the measured ones, and within 25% four times in five, though small ones can be far off."}, "notes": ["The gradients are for atoms at rest. Vzz is the tensor's principal value of largest size. A coupling is the size of eQVzz/h, for the isotope's tabulated quadrupole moment Q (Stone, IAEA, INDC(NDS)-0833, 2021). A site's number counts its element's sites in the structure's order.", "Spin–orbit coupling is left out, which can move the gradients at and beside In. In our tests it moved some heavy elements' by next to nothing, and Bi's in Bi₂Se₃ by over half."], "structure": {"cell": {"a": 4.552, "b": 6.178, "c": 6.974, "beta": 103.78}, "sites": [["Nb", "1a", 0, 0, 0], ["Nb", "2m", 0.3169, 0, 0.673], ["Nb", "2n", 0.3212, 0.5, 0.675], ["Ru", "2j", 0.5, 0.2456, 0], ["Ru", "4o", 0.1947, 0.2514, 0.3486], ["In", "1b", 0, 0.5, 0]], "relaxed_in": "r²SCAN", "starting_structure": "a calculated one from the Alexandria database"}, "values": {"sites": {"Nb1": {"Vzz_1e21_V_per_m2": -7.71, "asymmetry": 0.71, "isotope": "93Nb", "quadrupole_coupling_size_MHz": 59.7, "highest_NQR_line_MHz": 9.52}, "Nb2": {"Vzz_1e21_V_per_m2": 1.65, "asymmetry": 0.05, "isotope": "93Nb", "quadrupole_coupling_size_MHz": 12.8, "highest_NQR_line_MHz": 2.13}, "Nb3": {"Vzz_1e21_V_per_m2": -3.03, "asymmetry": 0.47, "isotope": "93Nb", "quadrupole_coupling_size_MHz": 23.5, "highest_NQR_line_MHz": 3.84}, "Ru1": {"Vzz_1e21_V_per_m2": 4.43, "asymmetry": 0.5, "isotope": "101Ru", "quadrupole_coupling_size_MHz": 49.3, "highest_NQR_line_MHz": 14.2}, "Ru2": {"Vzz_1e21_V_per_m2": 1.45, "asymmetry": 0.6, "isotope": "101Ru", "quadrupole_coupling_size_MHz": 16.1, "highest_NQR_line_MHz": 4.55}, "In": {"Vzz_1e21_V_per_m2": -3.56, "asymmetry": 0.53, "Vzz_axis": "at 41° to its shortest bond (to Ru)", "isotope": "115In", "quadrupole_coupling_size_MHz": 66.4, "highest_NQR_line_MHz": 10.8}}}, "ground_state": {"method": "r²SCAN", "program": "dft", "energy_above_hull_meV_per_atom": 64, "magnetic_order": "none"}, "notes_on_the_results": {"notes": ["By Löwdin's projections, In's p orbital along the axis of Vzz holds 0.85 electrons, and the two across it 0.82 each on average. These counts move charge from anions to cations, so they compare only between sites with like neighbours, and to about 0.03 electron. In our tests an imbalance of under 0.2 electron followed the gradient poorly.", "At Nb1, Nb2, Nb3, Ru1 and Ru2, a coarser mesh of k-points may change the gradient by up to a quarter, or by 0.04 × 10²¹ V/m² where it is small."]}, "run_times": {"this_property": ["r²SCAN single point with electric field gradients, 2 runs (12 atoms): 17 s (440 k-points) and 21 s (980 k-points) on 16 vCPUs.", "r²SCAN single point (12 atoms, 440 k-points): 32 s on 16 vCPUs (Intel Xeon).", "Together these used 19 vCPU-minutes."]}}